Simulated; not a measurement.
{"formula": "LaNiRuSi2", "space_group": "I-4m2", "property": "surface energy and work function", "of": {"face": "(0 0 1)", "terminations": ["Si, with NiRu at 1.22 Å beneath it as cut", "La, with Si at 1.40 Å beneath it as cut"]}, "method": {"name": "r²SCAN on a slab", "program": "dft", "known_error": "In our r²SCAN tests, work functions were 0.2 eV too low on average and up to 0.7 (37 faces of 16 crystals), and five elements' mean surface energies within 21% of measurement; compounds' are untested."}, "notes": ["The slab has no spin, so any moment that Ni would take up at the face is left out.", "The surface stress is rough: in our test on one face of a metal, it went from 0.8 to 1.9 N/m with the mesh and the thickness.", "The cut breaks 24.6 La–Si (3.18 Å), 12.3 La–Ni (3.31 Å) and 12.3 La–Ru (3.31 Å) bonds per nm², for the two new faces together.", "The slab's two sides differ, so its energy and stress are their means, and any pair of numbers is in the order of the terminations.", "The slab is bare and stoichiometric. A learned potential (PET-OMat) chose its cut and starting positions, from which r²SCAN relaxed it, with its middle held. A reconstruction may have been missed, and no other thickness was tried."], "values": {"mean_surface_energy_J_per_m2": 1.37, "work_function_eV": [4.71, 2.42], "mean_tensile_surface_stress_averaged_over_directions_N_per_m": 0.8, "outer_atoms_move_out_from_slab_middle_A": [{"Si": -0.15}, {"La": -0.21}]}, "structure": {"cell": {"a": 4.035, "c": 10.475}, "sites": [["La", "2a", 0, 0, 0], ["Ni", "2c", 0, 0.5, 0.25], ["Ru", "2d", 0, 0.5, 0.75], ["Si", "4e", 0, 0, 0.3661]], "relaxed_in": "r²SCAN", "starting_structure": "a calculated one from the Alexandria database", "slab": {"atoms": 15, "thickness_A": 15.7, "surface_cell": {"a": 4.04, "b": 4.04, "gamma": 90.0}}}, "ground_state": {"method": "r²SCAN", "program": "dft", "energy_above_hull_meV_per_atom": 36, "magnetic_order": "none"}, "notes_on_the_results": {"notes": ["Another cut of this face gives 1.44 J/m², as the mean of its two sides.", "Another cut of this face gives 1.45 J/m²."]}, "run_times": {"this_property": ["The learned potential PET-OMat, first guess at the structure, which DFT may not use (5 atoms): 7 s on 4 vCPUs (Intel Xeon).", "The learned potential PET-OMat, screening and relaxations of candidate slabs, 3 runs (at most 112 atoms): from 25 s (1 face) to 2.6 min (12 faces) on 16 vCPUs, summing to 4.0 min.", "r²SCAN relaxation in a fixed cell, 6 runs (cell with vacuum): from 32 s (15 atoms, 81 k-points, 5 steps) to 2.2 min (30 atoms, 45 k-points, 5 steps) on 16 vCPUs (Intel Xeon), summing to 8.5 min.", "r²SCAN single point, 8 runs: from 40 s (15 atoms, 196 k-points, cell with vacuum) to 2.0 min (30 atoms, 98 k-points, cell with vacuum) on 16 vCPUs (Intel Xeon), summing to 9.7 min.", "r²SCAN single point, 3 runs (5 atoms): from 82 s (2,548 k-points) to 2.9 min (2,450 k-points) on 4 vCPUs (Intel Xeon), summing to 6.5 min.", "Together these used 6.4 vCPU-hours.", "These runs were for 6 cuts of its faces together."]}}